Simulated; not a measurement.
{"formula": "Cu2HgSiTe3Se", "space_group": "Cm", "property": "point defect", "of": {"defect": "La on Hg's site"}, "method": {"name": "DD-RSH-CAM supercell at one k-point, with the atoms held where r²SCAN+rVV10 left them after a search in PBEsol, and corrected for its size", "program": "VASP 6.6.1, with our DFT code for the band gap and the permittivities, and pydefect 0.10.1 for the correction", "known_error": "Seventeen donors' levels were 0.19 eV from measured ones on average, but the six deeper than 0.1 eV were 0.4 off and the worst 1.7."}, "notes": ["Those differ slightly, which adds to the error of any difference between the runs, and can by itself fail a check.", "Charges from +1 to −1 were calculated, in a supercell of 48 atoms whose images lie 11.1 Å apart. There, at one mean-value k-point, away from Γ, VASP relaxed eleven defect structures with PBEsol, and then, with r²SCAN+rVV10, the best at each charge that the defect held. A relaxation stops, often at its first step in the second functional, once it is predicted to gain under 4 meV more in the first or 8 meV in the second, and that gain is counted. One that runs out of steps may have up to 50 meV left. The size correction (after Kumagai and Oba) uses a static permittivity of 12.6 to 16.6 by axis, from our DFT code's perturbation theory with r²SCAN. That functional gives this crystal a direct gap of only 0.27 eV, so the permittivity is a rough one, from a coarse k-mesh that avoids the points of high symmetry.", "A shallow level's depth isn't the hybrid's own, since the model takes its mass and permittivity from the study in r²SCAN.", "The remaining notes are on the crystal's structure and ground state.", "r²SCAN+rVV10 puts Cu's and Ag's filled d levels too high, so such a compound's gap is typically 0.6 to 1.1 eV too narrow, and can close.", "With spin–orbit coupling a gap in r²SCAN+rVV10 is usually too narrow, so it needn't be nearer the real one than the gap without."], "caution": "Some of these results are doubtful; see the notes after them.", "values": {"host_band_gap_eV": 0.89, "stable_charges": [1, 0], "transition_levels": [{"charges": "+1/0", "above_valence_band_eV": 0.89, "below_conduction_band_eV": 0.0, "kind": "shallow donor"}]}, "structure": {"cell": {"a": 8.51, "b": 8.543, "c": 7.121, "beta": 126.05}, "sites": [["Cu", "4b", 0, 0.2365, 0], ["Hg", "2a", 0.5011, 0, 0.4891], ["Si", "2a", 0.0069, 0, 0.4757], ["Te", "2a", 0.6368, 0, 0.2091], ["Te", "4b", 0.1328, 0.2275, 0.7585], ["Se", "2a", 0.0989, 0, 0.2275]], "relaxed_in": "r²SCAN+rVV10", "starting_structure": "a calculated one from the Open Quantum Materials Database"}, "ground_state": {"method": "r²SCAN+rVV10", "program": "our DFT code", "energy_above_hull_meV_per_atom": 23, "magnetic_order": "none"}, "notes_on_the_results": {"notes": ["VASP then ran DD-RSH-CAM on two of the defect's structures and on the perfect cell, with the atoms held. Those are the states that were stable in r²SCAN or might become so, with any other spin that lay lowest in PBEsol but that neither of the two could hold, and the hybrid hasn't tested any other charge. The valence-band top is the perfect cell's highest level, moved by r²SCAN's step from its k-point to the true top, and the gap of 0.9 eV is DD-RSH-CAM's by our DFT code. Spin–orbit coupling is left out, and may narrow that gap by up to a few tenths of an eV. DD-RSH-CAM's share of exact exchange falls from 100% at short range to 8% at long range, which is the inverse of the crystal's electronic permittivity, and is half way between at 0.4 Å. In our tests DD-RSH-CAM gives Cu₂O its measured gap, but makes those of CuCl, CuBr and CuI 0.5 to 0.8 eV too wide.", "As the Fermi level rises through the gap, the defect's charge goes from +1 to 0. (+1/0) is shallow: no deeper state of its electron was found, and a hydrogen-like model with a calculated band mass of 0.16 free-electron masses binds it by under 0.01 eV. No negative state was found to be stable in the gap.", "Counting from the valence-band top, the study from r²SCAN+rVV10's energies, in HSE06's gap of 0.7 eV, has (+1/0) shallow, under 0.01 eV from the conduction-band bottom by a hydrogen-like model.", "At a charge of +1, it has 1 Se at 2.83 Å, 5 Te at 3.05 to 3.56 Å and 2 Cu at 3.37 to 3.40 Å, where Hg had 1 Se at 2.77 Å and 3 Te at 2.80 to 2.83 Å, and lies 1.2 Å off the site.", "Where La has a partly filled d or f shell, its levels are less sure, since its structures and spins come from semilocal functionals, and a hybrid too can misplace such a shell. At a charge of −1 the extra electrons spread widely from each of the search's usual starting structures that settled in PBEsol, whose conduction band lies too low. So four distorted starting structures were relaxed again at a k-point where that band lies 0.39 eV higher. The lowest structure that kept those electrons localised gave no such state back at the usual k-point, with its atoms held. A DX centre isn't ruled out.", "With so narrow a gap in r²SCAN the bands are far from parabolic, so the band mass is rough, and so is a shallow level's depth. Only the nearest neighbours are listed, so longer bonds may be left out."]}, "run_times": {"this_property": ["Our DFT code, r²SCAN DFPT permittivity and Born charges with their ground state (8 atoms, 200 k-points, further k-points of its own for the field's response): 10 s on one H100 GPU.", "Our DFT code, RPA@r²SCAN dielectric matrix at one q-point with its ground state (8 atoms, 4 k-points, 873 empty bands, 150 eV screening cutoff): 23 s on 16 vCPUs (AMD EPYC).", "Our DFT code, DD-RSH-CAM single point, 2 runs (8 atoms, 75 k-points): 1.7 to 2.0 min each on 16 vCPUs (AMD EPYC).", "Our DFT code, DD-RSH-CAM's screened stand-in single point with band energies (8 atoms, 75 k-points, bands at 2 k-points): 2.5 min on 16 vCPUs (AMD EPYC).", "Our DFT code, r²SCAN single point, 2 runs (8 atoms): 12 s (48 k-points) and 28 s (200 k-points) on 4 vCPUs (AMD EPYC).", "Our DFT code, r²SCAN single point with band energies (8 atoms, 5×5×5 k-mesh, bands at 172 k-points): 15 s on 16 vCPUs (AMD EPYC).", "Our DFT code, r²SCAN single point with band energies, 3 runs (8 atoms): from 11 s (100 k-points, bands at 4 k-points) to 20 s (5×5×5 k-mesh, bands at 5 k-points) on 4 vCPUs, summing to 51 s.", "Our DFT code, HSE06 single point with band energies, 2 runs (8 atoms, 75 k-points): 2.1 min (bands at 2 k-points) and 2.1 min (bands at 5 k-points) on 16 vCPUs (AMD EPYC).", "Our DFT code, HSE06 single point (8 atoms, 75 k-points): 81 s on 16 vCPUs (AMD EPYC).", "Our DFT code, r²SCAN DFPT permittivity and Born charges with their ground state (8 atoms, 45 k-points): 13 min on 4 vCPUs (Intel Xeon 6975P-C).", "Our DFT code, r²SCAN DFPT Γ-point phonons with their ground state (8 atoms, 45 k-points): 39 min on 4 vCPUs (AMD EPYC 9R45).", "pydefect, finite-size charge corrections, 12 runs: 2 to 3 s each on 4 vCPUs, summing to 33 s.", "Its runs, timed or not, include those on the perfect crystal, and the semilocal search for the defect's structures."]}}